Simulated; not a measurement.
{"formula": "Rb2TlTaSe4", "space_group": "I-42m", "property": "refractive index and optical absorption", "method": {"name": "r²SCAN+rVV10 by independent particles, moved to HSE06's gap, without excitons, local fields, phonons or spin–orbit coupling", "program": "dft", "known_error": "In our tests on 54 crystals with direct gaps over 1.2 eV, it missed the refractive index measured below the gap by 3% on average, while Abbe numbers were about a quarter too high, and absorption near the edge was often only half the measured."}, "notes": ["If p, d or f levels of Tl form a band edge, spin–orbit coupling mixes them, which can shrink the spread between polarisations.", "The onsets share the error of HSE06's gap. In our tests on 150 semiconductors to which it gave 1 to 4 eV, HSE06 missed the measured gap by 0.3 eV on average, and was up to about 1 eV too narrow in ionic ones.", "Coordinates of k are in the reciprocal axes of the conventional cell.", "The remaining notes are on the crystal's structure and ground state.", "The gap in r²SCAN+rVV10 is typically 20 to 30% too narrow, by our tests."], "caution": "Some of these results are doubtful; see the notes after them.", "values": {"refractive_index_at_long_wavelengths": 2.29, "electronic_permittivity": 5.27, "refractive_index_at_589_nm": 2.47, "refractive_index_at_589_nm_by_polarisation": {"across c": 2.35, "along c": 2.68}, "birefringence_at_long_wavelengths": 0.249, "birefringence_at_589_nm": 0.326, "abbe_number": 9.1, "onset_of_direct_absorption_at_1_per_μm_eV": 3.11, "onset_above_band_gap_eV": 0.2, "onset_of_direct_absorption_at_10_per_μm_eV": 3.36, "direct_absorption_at_589_nm_per_μm": 0, "efficiency_of_an_ideal_solar_cell_0.5_μm_thick_by_direct_absorption_percent": 3.1}, "structure": {"cell": {"a": 8.209, "c": 7.876}, "sites": [["Rb", "4c", 0, 0.5, 0], ["Tl", "2a", 0, 0, 0], ["Ta", "2b", 0, 0, 0.5], ["Se", "8i", 0.1653, 0.1653, 0.3156]], "relaxed_in": "r²SCAN+rVV10", "starting_structure": "a calculated one from the Open Quantum Materials Database"}, "ground_state": {"method": "r²SCAN+rVV10", "program": "dft", "energy_above_hull_meV_per_atom": 22, "magnetic_order": "none"}, "notes_on_the_results": {"notes": ["Every transition is moved up by 0.54 eV, which makes the least direct gap 3.08 eV, as in HSE06. The band gap in HSE06 is 2.91 eV, and without phonons nothing is absorbed between the two.", "The transition across r²SCAN+rVV10's least direct gap, at the zone-boundary point k = (1, 0, 0), is allowed: its Kane energy 2|p|²/m is 1.36 eV, as a mean over polarisations (0.60 across c and 2.9 along c). That is summed over the 3 transitions within about 0.03 eV of the lowest.", "Some polarisation reaches 1 per μm at 3.08 eV, and at 3.18 eV all of them do, a spread of 0.09 eV. By axis, it is first reached at 3.18 eV across c and 3.08 eV along c.", "Up to 10 eV, the mean ε₂, smoothed by 0.1 eV, has peaks of 7.4 at 3.9 eV, 9.2 at 4.8 eV, 6.0 at 6.9 eV and 3.6 at 8.1 eV.", "Sunlight (AM1.5G) offers 2.4 mA/cm² above the band gap of 2.91 eV, of which a film 500 nm thick on a mirror, with no reflection at its front, absorbs 1.3 by direct transitions. With only the radiative loss of a perfect absorber with that gap, a film's efficiency would be 3.1%.", "Spin–orbit coupling, which is left out, narrows the least direct gap by 0.08 eV, and may move the onsets by as much."]}, "run_times": {"this_property": ["HSE06 single point with band energies (8 atoms, 32 k-points, bands at 1 k-point): 24 s on 16 vCPUs (Intel Xeon).", "r²SCAN+rVV10 single point with independent-particle optics (8 atoms, 4×4×4 k-mesh, 106 bands, k·p interpolation between the k-points): 42 s on 4 vCPUs (Intel Xeon).", "r²SCAN+rVV10 single point with independent-particle optics (8 atoms, 4×4×4 k-mesh, 1 k-point for the optics, 25 empty bands): 24 s on 4 vCPUs (Intel Xeon).", "Together these used 11 vCPU-minutes."]}}